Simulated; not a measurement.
{"formula": "CrGaAl", "space_group": "P4_2/mmc", "property": "relaxed structure and formation energy", "method": {"name": "r²SCAN", "program": "dft", "known_error": "On magnetic metals in our tests, it missed measured formation enthalpies by 0.08 eV per atom and volumes by 2% on average. Its competing phases and elements may have used any of our builds. Put on one zero, their energies agreed within 0.13 meV per atom in nine of ten, but about one magnetic run in fifty ended in another state."}, "notes": ["A learned potential took the relaxation's first steps, and DFT finished it. No distortion of lower symmetry was looked for, except any that an order of spins or orbitals brings, so the crystal may be unstable against one.", "The hull is built from a list of measured and predicted phases of these elements, in the same method. Most of those were relaxed by a learned potential and then loosely by DFT, which in a few left the potential's cell as it was.", "In our tests the cohesive energies of 22 transition metals missed by 0.4 eV per atom on average, and a compound carries its elements' errors in proportion.", "The states at the Fermi level are averaged over about 0.1 eV.", "Our list of phases has no other structure of this formula, so none was compared.", "r²SCAN puts the magnetic metals Cr, Fe and Co too low in energy beside many of their compounds, so one that has been made can seem unstable, most of all where that element is among its competing phases. In our tests, the formation energies of CoSb, Co₂P, Zr₂Co, HfCo₂, FeGe, FeSi and Cr₃Si lay about 0.1 to 0.2 eV per atom above measured ones, but those of Pt's alloys with Cr or Fe (CrPt₃, FePt, FePt₃ and Fe₃Pt) lay about as far below.", "r²SCAN can give a metal moments that are too large, or that the real one lacks, and can choose the wrong order.", "r²SCAN's large moments on Cr made several metals' volumes over 5% too large in our tests."], "structure": {"cell": {"a": 4.391, "c": 5.343}, "sites": [["Cr", "2e", 0, 0, 0.25], ["Ga", "2c", 0, 0.5, 0], ["Al", "2d", 0, 0.5, 0.5]], "relaxed_in": "r²SCAN", "before_relaxation": {"source": "a calculated one from the Alexandria database", "space_group": "P4_2/mmc", "cell": {"a": 4.369, "c": 5.199}, "sites": [["Cr", "2e", 0, 0, 0.25], ["Ga", "2c", 0, 0.5, 0], ["Al", "2d", 0, 0.5, 0.5]]}}, "values": {"formation_energy_eV_per_atom": -0.062, "energy_above_hull_meV_per_atom": 111, "cohesive_energy_eV_per_atom": 3.37, "band_gap_eV": 0.0, "states_at_fermi_level_per_eV_per_atom": 0.48, "unenhanced_sommerfeld_coefficient_mJ_per_K2_per_mol_of_atoms": 1.14, "density_g_per_cm3": 4.79, "volume_Å3_per_atom": 17.17, "magnetic_order": "antiferromagnetic", "kind_of_order_is_decided_in_this_method": true, "net_moment_μB_per_formula_unit": 0.0, "dimensions_of_bonding": 3, "is_polar": false, "nearest_neighbours_Å": {"Cr–Al": 2.57, "Cr–Ga": 2.57}, "neighbours": {"Cr": "4 Ga at 2.57 Å, 4 Al at 2.57 Å and 2 Cr at 2.67 Å", "Ga": "4 Cr at 2.57 Å and 6 Al (2 at 2.67 and 4 at 3.10 Å)", "Al": "4 Cr at 2.57 Å and 6 Ga (2 at 2.67 and 4 at 3.10 Å)"}, "lowest_mixture_of_other_formulas": [{"formula": "CrAl", "space_group": "Pm-3m", "share_of_atoms": 0.417, "formation_energy_eV_per_atom": -0.232, "structure_is_by_analogy": true}, {"formula": "CrGa4", "space_group": "Im-3m", "share_of_atoms": 0.417, "formation_energy_eV_per_atom": -0.105, "structure_is_from": "the Materials Project"}, {"formula": "CrAl3", "space_group": "I4/mmm", "share_of_atoms": 0.167, "formation_energy_eV_per_atom": -0.201, "structure_is_from": "the Materials Project"}], "energy_above_that_mixture_meV_per_atom": 111}, "notes_on_the_results": {"notes": ["The formation energy is relative to antiferromagnetic bcc Cr, α-Ga and fcc Al."]}, "run_times": {"relaxation_and_ground_state": ["The learned potential PET-OMat, first guess at the structure, which DFT may not use (6 atoms): 8 s on 4 vCPUs (Intel Xeon).", "r²SCAN single point, 22 runs: from 5 s (6 atoms, 490 k-points, light settings) to 20 s (6 atoms, 864 k-points, spin-polarised) on 4 vCPUs (AMD EPYC), summing to 3.8 min.", "r²SCAN single point, 10 runs (12 atoms, spin-polarised, light settings): from 5 s (216 k-points) to 18 s (245 k-points) on 16 vCPUs, summing to 92 s.", "r²SCAN relaxation, 7 runs (spin-polarised): from 8 s (6 atoms, 360 k-points, 6 steps) to 15 s (12 atoms, 196 k-points, 7 steps) on 16 vCPUs, summing to 76 s.", "r²SCAN single point with band energies (6 atoms, 864 k-points, bands at 207 k-points, spin-polarised): 12 s on 16 vCPUs (AMD EPYC).", "Together these used 64 vCPU-minutes."]}}